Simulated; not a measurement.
{"formula": "BaAuF6", "space_group": "P-1", "property": "infrared spectrum", "method": {"name": "r²SCAN, from the harmonic vibrations at Γ and the Born charges, with those charges from Berry phases, and with the electronic permittivity in HSE06", "program": "dft", "known_error": "In our tests of r²SCAN on 200 measured infrared and Raman lines of 41 crystals, half of the frequencies were within 1.6% and nine in ten within 7%, soft ones worst, but no intensity was compared with a measurement; none of those tests was on a magnet."}, "notes": ["In our tests HSE06's electronic permittivity was 5% below the measured one in MnO, and 7 to 25% below PBEsol+U's in four oxides.", "By symmetry, the optical modes are 9Ag, seen in Raman spectra alone; and 12Au, seen in infrared spectra alone.", "Only a few kinds of bond are examined in naming a mode's motion, so it may also stretch others.", "The lines are at their harmonic, transverse frequencies. Stability away from Γ wasn't calculated. Intensities are areas, averaged over directions and for a mole of the formula as it's written. A relative one has the largest as 100, and is null where symmetry forbids the line. Only the main shares of the kinetic energy are given.", "The values leave out spin–orbit coupling.", "The remaining notes are on the crystal's structure and ground state.", "r²SCAN can choose the wrong magnetic order, or give one to a crystal that really has none."], "caution": "Some of these results are doubtful; see the notes after them.", "structure": {"cell": {"a": 4.682, "b": 5.036, "c": 5.121, "alpha": 95.9, "beta": 98.36, "gamma": 98.04}, "sites": [["Ba", "1a", 0, 0, 0], ["Au", "1h", 0.5, 0.5, 0.5], ["F", "2i", 0.1544, 0.5599, 0.2688], ["F", "2i", 0.269, 0.1653, 0.5564], ["F", "2i", 0.4367, 0.7462, 0.851]], "relaxed_in": "r²SCAN", "starting_structure": "a calculated one from the Open Quantum Materials Database"}, "values": {"infrared_active_lines": 12, "strongest_line_cm-1": 369, "its_intensity_km_per_mol": 402, "total_intensity_km_per_mol": 1523, "highest_polar_longitudinal_frequency_cm-1": 619, "lines": [{"frequency_cm-1": 82, "symmetry": "Au", "relative_intensity": 17, "raman_active": false, "kinetic_energy": "Ba 69%, Au 21%"}, {"frequency_cm-1": 89, "symmetry": "Au", "relative_intensity": 15, "raman_active": false, "kinetic_energy": "Ba 65%, Au 24%"}, {"frequency_cm-1": 100, "symmetry": "Ag", "relative_intensity": null, "raman_active": true, "kinetic_energy": "F 100%", "motion": "turns AuF₆ groups"}, {"frequency_cm-1": 110, "symmetry": "Au", "relative_intensity": 24, "raman_active": false, "kinetic_energy": "Ba 68%, Au 20%"}, {"frequency_cm-1": 129, "symmetry": "Ag", "relative_intensity": null, "raman_active": true, "kinetic_energy": "F 100%", "motion": "turns AuF₆ groups"}, {"frequency_cm-1": 166, "symmetry": "Au", "relative_intensity": 9, "raman_active": false, "kinetic_energy": "F 90%", "motion": "bends AuF₆ groups"}, {"frequency_cm-1": 170, "symmetry": "Ag", "relative_intensity": null, "raman_active": true, "kinetic_energy": "F 100%", "motion": "turns AuF₆ groups"}, {"frequency_cm-1": 202, "symmetry": "Au", "relative_intensity": 23, "raman_active": false, "kinetic_energy": "F 91%", "motion": "bends AuF₆ groups"}, {"frequency_cm-1": 209, "symmetry": "Ag", "relative_intensity": null, "raman_active": true, "kinetic_energy": "F 100%", "motion": "bends AuF₆ groups"}, {"frequency_cm-1": 218, "symmetry": "Ag", "relative_intensity": null, "raman_active": true, "kinetic_energy": "F 100%", "motion": "bends AuF₆ groups"}, {"frequency_cm-1": 231, "symmetry": "Au", "relative_intensity": 0, "raman_active": false, "kinetic_energy": "F 92%", "motion": "bends AuF₆ groups"}, {"frequency_cm-1": 236, "symmetry": "Ag", "relative_intensity": null, "raman_active": true, "kinetic_energy": "F 100%", "motion": "bends AuF₆ groups"}, {"frequency_cm-1": 248, "symmetry": "Au", "relative_intensity": 5, "raman_active": false, "kinetic_energy": "F 94%", "motion": "bends AuF₆ groups"}, {"frequency_cm-1": 258, "symmetry": "Au", "relative_intensity": 10, "raman_active": false, "kinetic_energy": "F 88%", "motion": "bends AuF₆ groups"}, {"frequency_cm-1": 276, "symmetry": "Au", "relative_intensity": 10, "raman_active": false, "kinetic_energy": "F 85%, Au 15%", "motion": "bends AuF₆ groups"}, {"frequency_cm-1": 369, "symmetry": "Au", "relative_intensity": 100, "raman_active": false, "kinetic_energy": "F 86%", "motion": "stretches Au–F antisymmetrically"}, {"frequency_cm-1": 376, "symmetry": "Ag", "relative_intensity": null, "raman_active": true, "kinetic_energy": "F 100%", "motion": "stretches Au–F antisymmetrically"}, {"frequency_cm-1": 449, "symmetry": "Ag", "relative_intensity": null, "raman_active": true, "kinetic_energy": "F 100%", "motion": "stretches Au–F antisymmetrically"}, {"frequency_cm-1": 562, "symmetry": "Ag", "relative_intensity": null, "raman_active": true, "kinetic_energy": "F 100%", "motion": "stretches Au–F"}, {"frequency_cm-1": 565, "symmetry": "Au", "relative_intensity": 84, "raman_active": false, "kinetic_energy": "F 82%, Au 18%", "motion": "stretches Au–F antisymmetrically"}, {"frequency_cm-1": 573, "symmetry": "Au", "relative_intensity": 81, "raman_active": false, "kinetic_energy": "F 83%, Au 17%", "motion": "stretches Au–F antisymmetrically"}]}, "ground_state": {"method": "r²SCAN", "program": "dft", "energy_above_hull_meV_per_atom": 22, "magnetic_order": "antiferromagnetic"}, "notes_on_the_results": {"notes": ["The second strongest line, at 565 cm⁻¹, is 84% as strong as the strongest, so a small error could make them change places.", "The Born charges, as means over directions and each element's atoms, are 2.94 for Ba, 2.96 for Au and −0.98 for F. A line's dipole needn't follow from the mean Born charges, since their principal values run from −1.96 to −0.40 for F.", "The remaining notes are on the crystal's structure and ground state.", "Without a U, the gap in r²SCAN of a compound with moments on an open d shell can be several times too narrow."]}, "run_times": {"this_property": ["r²SCAN finite-difference Γ-point phonons with their ground state (16 atoms, 112 k-points, spin-polarised): 8.6 min on 16 vCPUs (Intel Xeon).", "r²SCAN single point with Berry-phase polarisation, 25 runs (16 atoms, 256 k-points, spin-polarised): 26 to 86 s each on 16 vCPUs, summing to 26 min.", "HSE06 single point (16 atoms, 40 k-points, spin-polarised): 59 s on 16 vCPUs (Intel Xeon).", "HSE06 DFPT permittivity and Born charges with their ground state (16 atoms, 40 k-points, further k-points of its own for the field's response, spin-polarised): 12 min on 32 vCPUs (Intel Xeon).", "Together these used 16 vCPU-hours."]}}